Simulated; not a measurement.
{"formula": "HgPuCl6", "space_group": "C2/m", "property": "magnetic ground state among collinear orders", "method": {"name": "r²SCAN+rVV10", "program": "dft", "known_error": "On compounds of Ce, Yb and the actinides in our tests, it told rightly whether a magnet has a net moment or is an antiferromagnet in 29 of 41, and gave moments to 30 of 43 that have no magnetic order."}, "notes": ["The moments are spins alone, and a site's is that within a sphere whose radius is about 0.4 of its atom's shortest bond.", "A label such as Cl1 counts that element's sites, in the structure's order.", "The values with spin–orbit coupling rest on a further run, with no atom moved and the spins started along c. All the others leave it out. A small change in an actinide's spin doesn't show that the coupling matters little.", "A partly filled 5f shell has several states in r²SCAN, and a calculation can end in one that is up to 0.1 eV per atom above the lowest, with another gap and another ranking of the magnetic orders.", "The moments on plutonium are the spins alone, without the orbital moment, which opposes the spin and is usually as large or larger. The real moments on plutonium, and their order, may be quite different, or they may vanish.", "r²SCAN puts the filled 5f levels of plutonium too high and the empty ones too low, so the real gap may be much wider than r²SCAN's, as it was by 1.5 to 2 eV in our tests of three dioxides."], "caution": "Some of these results are doubtful; see the notes after them.", "structure": {"cell": {"a": 6.58, "b": 10.872, "c": 6.57, "beta": 108.75}, "sites": [["Hg", "2a", 0, 0, 0], ["Pu", "2d", 0, 0.5, 0.5], ["Cl", "4i", 0.2586, 0, 0.7376], ["Cl", "8j", 0.2498, 0.1656, 0.2476]], "relaxed_in": "r²SCAN+rVV10", "starting_structure": "a calculated one from the Alexandria database"}, "values": {"magnetic_order": "ferromagnetic", "kind_of_order_is_decided_in_this_method": false, "net_moment_μB_per_formula_unit": 4.0, "magnetisation_T": 0.21, "site_moments_μB": {"Pu": 3.86, "Cl1": -0.04}, "with_spin_orbit": {"sizes_of_spin_moments_μB": {"Pu": 3.67}, "net_spin_moment_μB_per_formula_unit": 3.85}, "without_it_on_the_same_k_points": {"sizes_of_spin_moments_μB": {"Pu": 3.86}, "net_spin_moment_μB_per_formula_unit": 4.0}, "list_of_orders": [{"order": "parallel spins", "energy_meV_per_magnetic_atom": 0}, {"order": "spins opposed in all of the Pu–Pu pairs at 6.35 Å and none at 6.58 Å", "energy_meV_per_magnetic_atom": 0.4}, {"order": "spins opposed in half of the Pu–Pu pairs at 6.35 Å and half at 6.58 Å", "energy_meV_per_magnetic_atom": 0.5}, {"order": "spins opposed in none of the Pu–Pu pairs at 6.35 Å and half at 6.58 Å", "energy_meV_per_magnetic_atom": 0.6}]}, "ground_state": {"method": "r²SCAN+rVV10", "program": "dft", "energy_above_hull_meV_per_atom": 61}, "notes_on_the_results": {"notes": ["By their coarse meshes of k-points, the list's energies can be several meV off.", "The lowest orders that were compared lie within 1 meV per magnetic atom of each other, so in this method the crystal would order only below about 10 K, if at all, unless other pairs of spins couple more strongly.", "The magnetic order is undecided, since the lowest states are too close to rank with confidence. One of them has opposed spins and no net moment, and the values are for another.", "This is the lowest state found from ten collinear starts. The list's distances and energies, per Pu, are from rougher runs with fewer k-points, on the structure relaxed from parallel spins. With the full k-points, and relaxed only where that promised a gain, the best other state lies 0.4 meV per Pu higher. In the rougher runs, an opposed order at +0.6 meV per Pu has a gap in r²SCAN+rVV10 that is 0.13 eV wider than parallel spins'. The list leaves out further states, from +0.6 up."]}}